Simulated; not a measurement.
{"material": "amorphous C₄₃Si₃₆H₂₁ at 2.476 g/cm³", "nominal_atomic_percent": {"C": 43.0, "H": 21.0, "Si": 36.0}, "how_its_cells_were_made": "Learned potentials (NEPs) cooled 6 melts of about 114 atoms (starting temperature 3400 to 4000 K) at 8.5 to 120 K/ps, at the stated density. Of several coolings of each, the amorphous one of lowest energy was annealed by the learned potential PET-MAD. The amorphous ones were 6 from the NEP fitted to PBEsol. VASP, in r²SCAN+rVV10 without spin, then relaxed each glass's atoms at 0 K. Springs hindered gas molecules from forming while it was hot. The density is an input. So fast a quench leaves far more dangling bonds than a real film has, and the composition may really crystallise or unmix.", "cell": "Number 5 of 6. One cell's values scatter about the glass's.", "atoms_in_the_cell": {"C": 49, "H": 24, "Si": 41}, "structure": {"method": "A learned potential's quench, last relaxed in r²SCAN+rVV10 by our DFT code.", "cubic_cell_side_angstrom": 10.577, "positions_angstrom": {"C": [[1.9, 1.03, 1.01], [3.44, 9.08, 6.1], [7.18, 3.38, 1.4], [0.73, 3.84, 0.71], [0.52, 3.35, 4.02], [4.42, 3.03, 0.72], [4.69, 8.56, 0.03], [6.73, 0.27, 7.44], [5.42, 3.4, 3.67], [9.6, 5.86, 5.25], [4.76, 6.13, 2.04], [8.51, 3.15, 0.62], [6.91, 8.21, 5.89], [10.56, 5.83, 2.25], [1.71, 3.01, 8.95], [4.08, 3.99, 10.17], [0.43, 8.83, 1.69], [0.87, 5.66, 7.67], [8.57, 0.41, 2.44], [0.24, 8.43, 6.66], [6.57, 0.44, 4.38], [2.09, 6.63, 7.59], [10.2, 0.73, 10.12], [5.13, 0.79, 2.08], [2.81, 4.44, 3.13], [7.11, 0.52, 10.47], [7.98, 3.49, 9.63], [1.15, 10.19, 4.33], [8.2, 3.06, 4.46], [1.41, 0.68, 7.08], [5.06, 5.2, 9.97], [10.37, 7.41, 9.92], [8.47, 6.16, 7.94], [9.37, 8.24, 3.98], [2.31, 6.4, 0.02], [7.45, 5.86, 3.39], [1.83, 7.28, 4.16], [3.44, 1.66, 5.05], [7.22, 8.62, 1.8], [7.53, 8.52, 9.17], [9.1, 0.29, 5.66], [4.55, 6.39, 5.07], [2.6, 3.65, 6.29], [9.91, 3.25, 6.92], [1.79, 9.26, 9.42], [3.87, 0.81, 9.38], [3.59, 2.44, 6.48], [7.93, 5.99, 0.48], [9.7, 0.3, 8.67]], "H": [[5.11, 3.89, 4.6], [4.15, 6.02, 6.01], [4.11, 3.44, 9.22], [10.14, 8.47, 10.01], [0.51, 5.57, 8.71], [5.72, 10.52, 7.69], [6.7, 1.37, 7.33], [5.47, 5.85, 4.87], [7.48, 3.06, 5.3], [3.06, 6.13, 7.77], [3.0, 9.17, 2.49], [0.81, 0.53, 3.83], [7.49, 2.56, 9.31], [8.5, 5.76, 3.03], [4.92, 1.04, 9.17], [5.06, 8.75, 3.87], [1.57, 1.29, 2.03], [7.23, 3.81, 7.21], [3.1, 4.6, 6.48], [5.13, 5.38, 8.89], [4.33, 8.93, 1.02], [4.61, 2.8, 6.65], [5.7, 6.83, 7.87], [3.7, 9.26, 7.16]], "Si": [[3.54, 9.64, 9.63], [1.68, 8.91, 3.14], [9.58, 4.72, 0.97], [1.56, 7.42, 9.23], [2.26, 3.24, 4.52], [6.8, 4.64, 10.55], [2.19, 4.46, 10.24], [9.75, 3.88, 5.1], [6.58, 9.16, 0.1], [8.35, 1.22, 4.16], [10.07, 1.33, 7.02], [6.76, 6.75, 1.94], [5.01, 8.2, 5.26], [9.11, 9.13, 2.37], [1.99, 7.8, 6.07], [0.86, 2.2, 10.4], [0.66, 7.06, 0.99], [8.49, 4.19, 7.92], [2.44, 0.14, 5.56], [4.41, 4.16, 2.3], [0.92, 10.12, 0.38], [10.2, 9.44, 5.18], [7.04, 7.44, 7.64], [1.06, 3.83, 7.41], [8.6, 6.98, 9.63], [3.39, 6.18, 3.61], [10.01, 6.61, 6.9], [10.57, 6.72, 3.89], [2.71, 1.69, 8.06], [6.06, 1.95, 0.91], [1.03, 4.29, 2.55], [7.12, 3.95, 3.24], [6.68, 10.32, 2.64], [8.1, 7.04, 4.73], [8.74, 1.19, 0.73], [5.05, 1.54, 3.92], [7.87, 10.38, 8.84], [4.19, 6.63, 0.34], [3.69, 1.32, 0.79], [7.31, 10.13, 5.85], [0.63, 9.81, 7.97]]}}, "density": {"method": "It's an input.", "g_per_cm3": 2.48}, "pressure": {"method": "The static pressure at that density, in r²SCAN+rVV10 by our DFT code.", "known_error": "It was within 1.5 GPa of VASP's in 19 films. It depends on the quench, and isn't a prediction of a deposited film's stress.", "gpa": -6.2}, "thermal_conductivity": {"method": "Calculated by the harmonic theory of Allen and Feldman, in r²SCAN+rVV10 without spin, by our plane-wave PAW DFT code. That relaxed the cell's atoms again at its volume, to 0.003 eV/Å, and found its force constants by perturbation theory, at 500 eV and the k-point (¼, ¼, ¼). They were interpolated to 4×4×4 wavevectors, with the long-ranged forces of the Born charges. A mode's diffusivity sums its couplings to the others by the heat flux, and we gave that sum's delta function a Gaussian's standard deviation of 1.9 meV, which is four spacings of the lower half of the modes. The modes have Bose–Einstein statistics, and the structure is frozen at every temperature. Anharmonicity, the long free paths of sound waves, any electrons' heat and a film's interfaces are left out.", "known_error": "It failed its check, and can read far too low. For 17 films of silicon nitride, silicon and carbon at room temperature, it gave a median 0.7 of the measured value, and 0.4 to 1.0 for eight in ten. It told them apart no better than one constant does. Hydrogenated silicon came out at a third of the measured value, and a bulk diamond-like carbon at under a tenth. Three carbon films read 0.8 to 1.5 at room temperature, and 0.4 to 0.9 at 100 K.", "cautions": ["Some of these results are doubtful; see the notes after them."], "at_300_k_w_per_m_k": 1.19, "along_x_y_and_z_at_300_k_w_per_m_k": [1.09, 1.32, 1.17], "by_temperature_w_per_m_k": {"100 K": 0.486, "150 K": 0.758, "200 K": 0.953, "250 K": 1.09, "300 K": 1.19, "400 K": 1.32, "500 K": 1.39, "600 K": 1.43}, "notes_on_the_results": {"cautions": ["In this cell, halving or doubling the Gaussian changes the value at 300 K by 14%.", "In this cell, halving or doubling the Gaussian changes the value at 100 K by 29%."]}}, "dielectric_response": {"method": "Perturbation theory in r²SCAN+rVV10 by our DFT code, on a shifted 2×2×2 mesh, with the ions' part from the harmonic modes at Γ. One soft mode can dominate that part in a cell.", "known_error": "These weren't checked against measurements, and defect levels in a quenched cell's gap can inflate them. In 16 cells the electronic constant was a median 7% above that of a method in VASP, and the static one 11%.", "electronic_dielectric_constant": 6.26, "static_dielectric_constant": 9.28, "mean_born_charges_e": {"C": -2.11, "H": -0.09, "Si": 2.58}}, "run_times": ["r²SCAN+rVV10 relaxation, perturbation theory with a field and Allen–Feldman sums in our DFT code (114 atoms): 584 s on 16 vCPUs (AMD EPYC)."]}